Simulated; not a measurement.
{"formula": "Ba6In5", "space_group": "Immm", "property": "relaxed structure and formation energy", "method": {"name": "r²SCAN", "program": "dft", "known_error": "On alloys and other crystals with few anions or none in our tests, it missed measured formation enthalpies by 0.05 eV per atom and volumes by 1.5% on average. Its competing phases and elements may have used any of our builds. Put on one zero, their energies agreed within 0.13 meV per atom in nine of ten, but about one magnetic run in fifty ended in another state."}, "notes": ["A learned potential took the relaxation's first steps, and DFT finished it. No distortion of lower symmetry was looked for, except any that an order of spins or orbitals brings, so the crystal may be unstable against one.", "The hull is built from a list of measured and predicted phases of these elements, in the same method. Most of those were relaxed by a learned potential and then loosely by DFT, which in a few left the potential's cell as it was.", "The states at the Fermi level are averaged over about 0.1 eV.", "A label such as Ba1 counts that element's sites, in the structure's order.", "The formation energy is relative to bcc Ba and tetragonal In.", "Our list of phases has no other structure of this formula, so none was compared."], "caution": "Some of these results are doubtful; see the notes after them.", "values": {"formation_energy_eV_per_atom": -0.49, "energy_above_hull_meV_per_atom": 51, "cohesive_energy_eV_per_atom": 2.69, "band_gap_eV": 0.0, "states_at_fermi_level_per_eV_per_atom": 0.41, "unenhanced_sommerfeld_coefficient_mJ_per_K2_per_mol_of_atoms": 0.96, "density_g_per_cm3": 5.01, "volume_Å3_per_atom": 42.1, "magnetic_order": "ferrimagnetic", "kind_of_order_is_decided_in_this_method": true, "net_moment_μB_per_formula_unit": 1.01, "dimensions_of_bonding": 3, "is_polar": false, "nearest_neighbours_Å": {"Ba–In": 3.64}, "neighbours": {"Ba1": "6 In (2 at 3.66, 2 at 3.76 and 2 at 3.82 Å) and 6 Ba (4 at 4.19, 1 at 4.23 and 1 at 4.37 Å)", "Ba2": "7 In at 3.64 to 3.70 Å and 6 Ba at 4.19 to 4.34 Å", "In1": "8 Ba (4 at 3.64 and 4 at 3.66 Å) [cube]", "In2": "8 Ba (2 at 3.65, 4 at 3.70 and 2 at 3.76 Å)", "In3": "8 Ba (2 at 3.64, 4 at 3.68 and 2 at 3.82 Å)"}, "lowest_mixture_of_other_formulas": [{"formula": "BaIn", "space_group": "Cmcm", "share_of_atoms": 0.791, "formation_energy_eV_per_atom": -0.579, "structure_is_from": "the Materials Project"}, {"formula": "Ba28In11", "space_group": "Imm2", "share_of_atoms": 0.209, "formation_energy_eV_per_atom": -0.395, "structure_is_by_analogy": true}], "energy_above_that_mixture_meV_per_atom": 51}, "structure": {"cell": {"a": 5.986, "b": 8.597, "c": 17.995}, "sites": [["Ba", "4g", 0, 0.246, 0], ["Ba", "8l", 0, 0.2488, 0.3372], ["In", "2b", 0, 0.5, 0.5], ["In", "4i", 0, 0, 0.1729], ["In", "4j", 0.5, 0, 0.3256]], "relaxed_in": "r²SCAN", "before_relaxation": {"source": "a calculated one from the Alexandria database", "space_group": "Immm", "cell": {"a": 5.986, "b": 8.608, "c": 18.008}, "sites": [["Ba", "4g", 0, 0.2451, 0], ["Ba", "8l", 0, 0.2486, 0.3375], ["In", "2b", 0, 0.5, 0.5], ["In", "4i", 0, 0, 0.1743], ["In", "4j", 0.5, 0, 0.3241]]}}, "notes_on_the_results": {"notes": ["The relaxed crystal is itself among the listed phases, one from Alexandria.", "DFT often gives a metal weak moments that the real one lacks, so this one's may not be real."]}, "run_times": {"relaxation_and_ground_state": ["The learned potential PET-MAD, first guess at the structure, which DFT may not use (11 atoms): 14 s on 4 vCPUs (AMD EPYC).", "r²SCAN single point, 14 runs (11 atoms): from 13 s (64 k-points, light settings) to 1.9 min (64 k-points, spin-polarised, light settings) on 4 vCPUs (AMD EPYC), summing to 10 min.", "r²SCAN single point, 16 runs (22 atoms, spin-polarised, light settings): from 19 s (36 k-points) to 41 s (32 k-points) on 16 vCPUs (AMD EPYC), summing to 7.6 min.", "r²SCAN relaxation, 2 runs (11 atoms, spin-polarised): 22 s (192 k-points, 2 steps) and 31 s (120 k-points, 5 steps) on 16 vCPUs (AMD EPYC).", "r²SCAN single point with band energies (11 atoms, 192 k-points, bands at 108 k-points, spin-polarised): 46 s on 16 vCPUs (AMD EPYC).", "Together these used 3.2 vCPU-hours."]}}